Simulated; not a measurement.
{"formula": "La2AgAu4Al3", "space_group": "P-4m2", "property": "Bader charges", "method": {"name": "r²SCAN, with Bader's analysis of the density", "program": "our DFT code", "known_error": "In our tests on over 100 crystals, our DFT code's and VASP's mean charges of an element differed by 0.01 e in the median, and by about 0.3 e at most, in perchlorates, where our DFT code's match a calculation with all the electrons."}, "notes": ["Sites are numbered by element in the order of the structure's list, and are given only where an element's atoms differ by 0.05 e or more.", "A Bader charge is not an oxidation state: in a salt it's usually smaller, and in an alloy it also counts how the atoms share the space.", "Our own script averages the atoms' charges, and gives any maximum of the density on a bond between two like atoms of a non-metal or metalloid to those atoms.", "Electrons between the atoms, as in an electride, count as an atom's unless the density has a maximum there.", "The values leave out spin–orbit coupling."], "structure": {"cell": {"a": 4.499, "c": 10.531}, "sites": [["La", "2g", 0, 0.5, 0.249], ["Ag", "1a", 0, 0, 0], ["Au", "1c", 0.5, 0.5, 0.5], ["Au", "1d", 0, 0, 0.5], ["Au", "2g", 0, 0.5, 0.8589], ["Al", "1b", 0.5, 0.5, 0], ["Al", "2g", 0, 0.5, 0.6221]], "relaxed_in": "r²SCAN", "starting_structure": "a calculated one from the Alexandria database"}, "values": {"mean_charges_e": {"La": 1.65, "Ag": -0.21, "Au": -1.92, "Al": 1.53}, "charges_of_unlike_sites_e": {"Au1": -1.84, "Au2": -1.89, "Au3": -1.97, "Al1": 1.21, "Al2": 1.68}, "mean_basin_volumes_Å3": {"La": 22.6, "Ag": 19.5, "Au": 29.9, "Al": 9.7}}, "ground_state": {"method": "r²SCAN", "program": "our DFT code", "energy_above_hull_meV_per_atom": 53, "magnetic_order": "none"}, "run_times": {"this_property": ["Our DFT code, r²SCAN single point with Bader charges (10 atoms, 432 k-points): 34 s on 4 vCPUs (AMD EPYC)."]}}